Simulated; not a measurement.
{"formula": "Co5Ni2Rh2", "space_group": "P-1", "property": "magnetic ground state among collinear orders", "method": {"name": "r²SCAN", "program": "dft", "known_error": "On metals of V to Ni other than oxides and halides in our tests, it told rightly whether a magnet has a net moment or is an antiferromagnet in 82 of 96, made strong magnets' net moments 14% too large on average, and gave moments to 13 of 22 that have no magnetic order. Its competing phases and elements may have used any of our builds. Put on one zero, their energies agreed within 0.13 meV per atom in nine of ten, but about one magnetic run in fifty ended in another state."}, "notes": ["The moments are spins alone, and a site's is that within a sphere whose radius is about 0.4 of its atom's shortest bond.", "A label such as Co1 counts that element's sites, in the structure's order.", "Moments that are too large can reverse the polarisation's sign, as they do in iron.", "r²SCAN puts the magnetic metals Cr, Fe and Co too low in energy beside many of their compounds, so one that has been made can seem unstable, most of all where that element is among its competing phases.", "In our tests r²SCAN made most magnetic metals' net moments too large, a few by over half. A weak moment can be several times too large, and even a large one may not be real."], "caution": "Some of these results are doubtful; see the notes after them.", "values": {"magnetic_order": "ferromagnetic", "kind_of_order_is_decided_in_this_method": true, "net_moment_μB_per_formula_unit": 12.87, "magnetisation_T": 1.44, "site_moments_μB": {"Co1": 2.05, "Co2": 2.11, "Co3": 2.08, "Ni": 0.82, "Rh": 0.81}, "spin_polarisation_at_fermi_level_percent": -67, "list_of_orders": [{"order": "parallel spins", "energy_meV_per_magnetic_atom": 0}, {"order": "spins opposed in none of the Co3–Co3 pairs at 2.42 Å, none of the Co2–Ni pairs at 2.43 Å, none of the Co3–Ni pairs at 2.45 Å, none of the Co1–Co3 pairs at 2.48 Å, none of the Co2–Co3 pairs at 2.52 Å and all of the Co2–Rh pairs at 2.52 Å (0.2 μB on Rh)", "energy_meV_per_magnetic_atom": 78}, {"order": "spins opposed in none of the Co3–Co3 pairs at 2.42 Å, none of the Co2–Ni pairs at 2.43 Å, none of the Co3–Ni pairs at 2.45 Å, all of the Co1–Co3 pairs at 2.48 Å, none of the Co2–Co3 pairs at 2.52 Å and none of the Co2–Rh pairs at 2.52 Å", "energy_meV_per_magnetic_atom": 133}, {"order": "spins opposed in all of the Co3–Co3 pairs at 2.42 Å, none of the Co2–Ni pairs at 2.43 Å, none of the Co3–Ni pairs at 2.45 Å, all of the Co1–Co3 pairs at 2.48 Å, none of the Co2–Co3 pairs at 2.52 Å and none of the Co2–Rh pairs at 2.52 Å (0.4 μB on Ni and 0.4 μB on Rh)", "energy_meV_per_magnetic_atom": 156}]}, "structure": {"cell": {"a": 4.377, "b": 4.426, "c": 5.695, "alpha": 82.8, "beta": 74.75, "gamma": 79.56}, "sites": [["Co", "1a", 0, 0, 0], ["Co", "2i", 0.3346, 0.6576, 0.6793], ["Co", "2i", 0.4429, 0.8917, 0.2096], ["Ni", "2i", 0.2253, 0.4444, 0.1031], ["Rh", "2i", 0.1239, 0.2188, 0.5577]], "relaxed_in": "r²SCAN", "starting_structure": "a calculated one from the Alexandria database"}, "ground_state": {"method": "r²SCAN", "program": "dft", "energy_above_hull_meV_per_atom": 47}, "notes_on_the_results": {"notes": ["By their coarse meshes of k-points, the list's energies can be several meV off.", "The polarisation is averaged over about 0.1 eV, and is negative since it favours the minority spin.", "This is the lowest state found from 43 collinear starts. The list's distances and energies, per Co or Ni atom, are from rougher runs with fewer k-points, on the structure relaxed from parallel spins. With the two compared states relaxed and with the full k-points, the best other state lies 72 meV per Co or Ni atom higher. The list leaves out further states, from +143 up.", "The ground state leaves out spin–orbit coupling, which is strong on Rh, and can change or remove the moments, and with them the order and any gap."]}}